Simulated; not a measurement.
{"reaction": "[Hf(OH)₄(H₂O)₂] + C₃H₇NO₂ ⇌ [Hf(C₃H₆NO₂)(OH)₃(H₂O)] + 2 H₂O", "what": "Exchange of hydroxide, oxide or water for C₃H₇NO₂, to give Hf(IV) with 1 × β-alaninate, at a net charge of 0", "ligand": {"name": "β-alaninate", "as_a_neutral_molecule": "C₃H₇NO₂", "SMILES_without_its_movable_protons,_and_with_its_donors_numbered": "[NH2:1]CCC([O-:2])=[O:3]"}, "about": "An equilibrium in water at 25 °C and infinite dilution, of the sort that decides what wet etches, cleans and polishes dissolve and keep in solution. A complex here has one central atom, and is given in its lowest form found, with whatever number of bound waters that has. Ions and ligands are crossed to fill series, so many of these species would really precipitate, polymerise or react further, or form too slowly to be seen, and none of that is considered.", "series": ["Exchange of hydroxide, oxide or water for C₃H₇NO₂, to give M(IV) with 1 × β-alaninate, at a net charge of 0", "Exchange of hydroxide, oxide or water for L, with a charge of 0, to give Hf(IV) with 1 × L, at a net charge of 0", "Exchange of hydroxide, oxide or water for C₃H₇NO₂, to give Hf(IV) with n × β-alaninate, at a net charge of 0", "Exchange of hydroxide, oxide or water for C₃H₇NO₂, to give Hf(IV) with 1 × β-alaninate, at a net charge of q"], "method": {"solvent": "There are two models of the water, both inside a continuum. The fuller one gives each solute 12 explicit outer waters, beyond any that are bound to its centre. The other has no outer waters. The continuum has no hydrogen bonds, and hydrates small or highly charged ions too weakly, so without outer waters a reaction that neutralises charge is often too favourable by many powers of ten.", "structures": "The learned potential OrbMol-v2, with a cheap continuum and corrections from DFT, searched the number of bound waters, the donors, the protons' places, the shape and the conformation. The lowest forms were then relaxed in B3LYP-D4 by PySCF, in C-PCM water with SMD's radii, with def2-SVP on H to F, def2-TZVP on heavier atoms (less the main groups' f functions), and diffuse functions on N, chalcogens and halogens. They were ranked by their free energy in ωB97M-V, the main method, less 8 kJ/mol for each bound water, which is our estimate of its gain from outer waters. The lowest was given outer waters, as were any close second and any likely form with one or two more bound waters, which may last only among outer ones. The lowest of those was then taken, by that method and the potential's vibrations, or by DFT's own where those were in doubt. It's used in every method. The model with no outer waters uses the form from which that cluster was begun, which needn't be its own lowest. Except under its clusters, a species is described below as it is with no outer waters.", "outer_waters": "The learned potential searched about 250 arrangements of the outer waters on that form, and B3LYP-D4 relaxed the whole of the likeliest cluster in which the solute keeps its protons and ligands. Its vibrations are from one-sided differences of DFT's forces, less the potential's estimate of their anharmonic error. A solute X has the chemical potential of X(H₂O)₁₂, less that of (H₂O)₁₂ at a twelfth of the liquid's concentration. One minimum so stands for the liquid's many arrangements. Bound waters may come off as it relaxes, which leaves more than 12 outer ones, and those further ones are subtracted at water's own chemical potential. The solute's conformation isn't searched again among the waters, so it may keep an inner hydrogen bond that they would really open. A free ligand, or an ion with only water's ligands, usually has the mean of two or three independent searches. Any CCSD(T) value with outer waters is ωB97M-V's, plus what CCSD(T) changes in the reaction without them, in which each proton is for this counted as H₃O⁺ less H₂O. There is none if a species has another form among the waters.", "free_energies": "All methods share the terms for nuclear motion: a rigid rotor with B3LYP-D4's unscaled harmonic vibrations, from differences of its forces, with Grimme's free-rotor entropy for modes under about 100 cm⁻¹. Small imaginary wavenumbers, which waters' nearly free turns often give, count as real. The terms include the spin's multiplicity and the symmetry number, which for a complex and its clusters is that of its donors on the nearest ideal polyhedron, halved if it's chiral and its ligand isn't. A linear complex has the whole molecule's, if that is larger. Other forms, conformers and orbital degeneracy aren't counted. Solutes are at 1 mol/L, and water is the pure liquid.", "stand_ins": "So it searched again, with a closed-shell element standing in for the centre, for the outer waters of [Hf(OH)₄(H₂O)₂], and for the outer waters of [Hf(C₃H₆NO₂)(OH)₃(H₂O)]. DFT relaxed both results with the real element, and the second was taken if it was clearly lower or a new form.", "energies": "Final energies are single points by PySCF, in the def2-TZVPD basis with density fitting, in SMD's continuum of water at 25 °C, with SMD18's radii for Br and I and at least 2 Å for each metal. Elements past Kr have def2's scalar-relativistic core potentials, and there is no other relativity, no spin–orbit coupling and no counterpoise correction. The second continuum is C-PCM, with 1.2 times the van der Waals radii (1.32 Å for H, and at least 2.4 Å for metals) and no surface tensions. The values in a vacuum are on the same structures. There most ions with two or more negative charges don't bind their last electrons, which only the basis holds in. CCSD(T) is a composite estimate of its basis limit in a vacuum, with ωB97M-V's solvation energy added: Hartree–Fock in quadruple zeta, MP2's correlation extrapolated from triple and quadruple zeta (both by PySCF), and Psi4's DLPNO-CCSD(T) less its local MP2 in triple zeta, with its normal cut-offs, but for a tight one on pairs and looser ones on triples. The bases are jun-cc-pV(n+d)Z for H, B to F and Al to Cl, cc-pwCVnZ for the d block, and aug-cc-pwCVnZ less its highest diffuse shell for the heavier p block, with core potentials from Cu on. The d block's outer cores and the heavier p block's d shells are correlated, and other cores are frozen. On 14 small reactions of ours, the local approximation was 0.014 eV (0.6% of their mean size) from canonical CCSD(T) on average, and at most 0.04 eV (3%), and bound every complex a little too weakly.", "water": "With outer waters, a water molecule's chemical potential is the step from (H₂O)₁₂ to (H₂O)₁₃, by the means of about 16 searches of each. Without them, it's that of one molecule in the continuum, at 55.34 mol/L.", "properties": "Charges, spins and Wiberg's bond orders are of ωB97M-V's orbitals in SMD, in intrinsic atomic orbitals that are built on the free atoms' Hartree–Fock orbitals. The frontier levels are that calculation's too, where the lowest empty one is often a diffuse state, and the dipole is about the centre of mass.", "tests": "Of 464 species that were searched again with twice the starts, 13 came out over 14 kJ/mol lower with outer waters, which is 2.5 powers of ten in a constant, and 13 as much higher. The largest fall was 25 kJ/mol. Of 925 searches of outer waters on ions that had several, 1 ended over 25 kJ/mol above their middle one, or the lower of two. Such a stray is left out, but wouldn't be noticed in a complex with a ligand, which nearly always has only one. In 189 reactions with no outer waters, ωB97M-V/def2-QZVPPD was 2.9 kJ/mol from the main method on average (4.2% of their free energies' mean size). In 189 reactions with no outer waters, ωB97M-V by Psi4 was 0.9 kJ/mol from the main method on average (1.3% of their free energies' mean size).", "runs": "The runs below include those on rival forms, whose warnings needn't apply to the forms that are used."}, "results": [{"model": "with 12 outer waters", "equation": "[Hf(OH)₄(H₂O)₂] + C₃H₇NO₂ ⇌ [Hf(C₃H₆NO₂)(OH)₃(H₂O)] + 2 H₂O", "known_error": "We found too few measured constants of this sort to check it. As a rough guide, this is the check of our binding constants. Against 553 binding constants that were measured, or follow from measured constants, ωB97M-V's values with 12 outer waters were 2.5 powers of ten off on average (50% of their mean size), with a mean error of +1.8.", "scatter": "Independent searches of one solute's outer waters scatter by about 6 kJ/mol, which here is a standard deviation of about 1.3 in the value.", "log₁₀ K of exchange": {"ωB97M-V": 1.8, "PBE0-D3(BJ)": 2.1, "r²SCAN-D4": 0.0, "CCSD(T)": 2.2}, "agreement": "The 4 methods agree in sign, and span 2.2, or 122% of ωB97M-V's value. They share the structures and the model of the water, whose errors aren't in that spread."}, {"model": "with no outer waters", "equation": "[Hf(OH)₄(H₂O)₂] + C₃H₇NO₂ ⇌ [Hf(C₃H₆NO₂)(OH)₃(H₂O)] + 2 H₂O", "known_error": "We found too few measured constants of this sort to check it. As a rough guide, this is the check of our binding constants. Against 553 binding constants that were measured, or follow from measured constants, ωB97M-V's values with no outer waters were 9.3 powers of ten off on average (185% of their mean size), with a mean error of +9.3.", "log₁₀ K of exchange": {"ωB97M-V": 5.5, "PBE0-D3(BJ)": 5.2, "r²SCAN-D4": 3.7, "LC-ωPBE-D3(BJ)": 6.1, "CCSD(T)": 5.9}, "agreement": "The 5 methods agree in sign, and span 2.4, or 44% of ωB97M-V's value. They share the structures and the model of the water, whose errors aren't in that spread.", "in_another_continuum": {"ωB97M-V in C-PCM": 7.8}}], "free_energy's_parts_kJ_per_mol": {"ωB97M-V energy in a vacuum": -160.1, "ωB97M-V SMD solvation": 140.4, "B3LYP-D4 nuclear motion, with spin and symmetry": -11.5, "total with no outer waters": -31.1, "ωB97M-V change to the model with outer waters": 20.8, "total with 12 outer waters": -10.3}, "species": [{"species": "[Hf(OH)₄(H₂O)₂]", "spin": "singlet", "coordination_number": 6, "shape": "distorted octahedral", "opposite_each_other": ["H₂O and OH", "H₂O and OH", "OH and OH"], "bonds_to_the_centre": [{"donor": "OH", "B3LYP-D4_lengths_Å": [2.021, 2.024, 2.038, 2.04], "ωB97M-V_bond_orders": [0.82, 0.81, 0.76, 0.76]}, {"donor": "H₂O", "B3LYP-D4_lengths_Å": [2.356, 2.368], "ωB97M-V_bond_orders": [0.29, 0.28]}], "ωB97M-V_charges_e": {"Hf": 1.69, "H₂O, on average": 0.17, "OH, on average": -0.51}, "most_positive_proton": {"on": "O", "ωB97M-V_charge_e": 0.435, "B3LYP-D4_bond_length_Å": 0.971}, "ωB97M-V_levels_eV": {"highest filled": -10.552, "lowest empty": 0.599}, "ωB97M-V_dipole_D": 15.72, "ωB97M-V_SMD_solvation_energy_kJ_per_mol": -217.2, "CCSD_T1_diagnostic": 0.015, "B3LYP-D4_zero_point_energy_kJ_per_mol": 253.5, "symmetry_number": 2, "searched": {"relaxations by the learned potential": 264, "constitutions ranked by DFT": 9, "forms that DFT began to relax": 6}, "other_forms": [{"form": "[Hf(OH)₄(H₂O)]", "spin": "singlet", "shape": "trigonal bipyramidal", "donors": {"OH": 4, "H₂O": 1}, "free_energy_above_it_with_no_outer_waters_kJ_per_mol": {"ωB97M-V": 10.7, "PBE0-D3(BJ)": 4.7, "r²SCAN-D4": 11.2, "LC-ωPBE-D3(BJ)": 7.1}}], "its_clusters_with_outer_waters": [{"hydrogen_bonds_given_to_the_outer_waters": 7, "hydrogen_bonds_taken_from_them": 5, "ωB97M-V_charge_on_them_e": 0.03, "B3LYP-D4_bonds_to_the_centre_Å": {"OH": [1.998, 2.036, 2.067, 2.097], "H₂O": [2.283, 2.369]}, "ωB97M-V_chemical_potential_less_that_with_no_outer_waters_kJ_per_mol": -18.2}, {"hydrogen_bonds_given_to_the_outer_waters": 8, "hydrogen_bonds_taken_from_them": 5, "ωB97M-V_charge_on_them_e": 0.0, "B3LYP-D4_bonds_to_the_centre_Å": {"OH": [2.013, 2.021, 2.071, 2.114], "H₂O": [2.293, 2.334]}, "ωB97M-V_chemical_potential_less_that_with_no_outer_waters_kJ_per_mol": -17.4}, {"hydrogen_bonds_given_to_the_outer_waters": 6, "hydrogen_bonds_taken_from_them": 4, "ωB97M-V_charge_on_them_e": 0.13, "B3LYP-D4_bonds_to_the_centre_Å": {"OH": [2.0, 2.057, 2.061, 2.087], "H₂O": [2.28, 2.326]}, "ωB97M-V_chemical_potential_less_that_with_no_outer_waters_kJ_per_mol": -18.5}]}, {"species": "C₃H₇NO₂", "spin": "singlet", "the_ligands'_movable_protons_are_on": {"amine N": 1}, "most_positive_proton": {"on": "N", "ωB97M-V_charge_e": 0.381, "B3LYP-D4_bond_length_Å": 1.027}, "ωB97M-V_most_negative_donor's_charge_e": -0.76, "ωB97M-V_levels_eV": {"highest filled": -9.791, "lowest empty": 1.087}, "ωB97M-V_dipole_D": 16.39, "ωB97M-V_SMD_solvation_energy_kJ_per_mol": -177.6, "CCSD_T1_diagnostic": 0.0147, "B3LYP-D4_zero_point_energy_kJ_per_mol": 287.7, "symmetry_number": 1, "searched": {"relaxations by the learned potential": 352, "constitutions ranked by DFT": 4, "forms that DFT began to relax": 11}, "its_clusters_with_outer_waters": [{"hydrogen_bonds_given_to_the_outer_waters": 2, "hydrogen_bonds_taken_from_them": 5, "ωB97M-V_charge_on_them_e": -0.2, "ωB97M-V_chemical_potential_less_that_with_no_outer_waters_kJ_per_mol": -11.3}, {"hydrogen_bonds_given_to_the_outer_waters": 1, "hydrogen_bonds_taken_from_them": 4, "ωB97M-V_charge_on_them_e": -0.18, "ωB97M-V_chemical_potential_less_that_with_no_outer_waters_kJ_per_mol": -4.4}, {"hydrogen_bonds_given_to_the_outer_waters": 2, "hydrogen_bonds_taken_from_them": 5, "ωB97M-V_charge_on_them_e": -0.21, "ωB97M-V_chemical_potential_less_that_with_no_outer_waters_kJ_per_mol": -8.9}]}, {"species": "[Hf(C₃H₆NO₂)(OH)₃(H₂O)]", "spin": "singlet", "coordination_number": 6, "shape": "distorted octahedral", "opposite_each_other": ["H₂O and OH", "OH and amine N of C₃H₆NO₂", "OH and carboxyl O of C₃H₆NO₂"], "bonds_to_the_centre": [{"donor": "carboxyl O of C₃H₆NO₂", "B3LYP-D4_lengths_Å": [2.126], "ωB97M-V_bond_orders": [0.52]}, {"donor": "amine N of C₃H₆NO₂", "B3LYP-D4_lengths_Å": [2.387], "ωB97M-V_bond_orders": [0.33]}, {"donor": "OH", "B3LYP-D4_lengths_Å": [2.002, 2.008, 2.025], "ωB97M-V_bond_orders": [0.87, 0.83, 0.82]}, {"donor": "H₂O", "B3LYP-D4_lengths_Å": [2.349], "ωB97M-V_bond_orders": [0.28]}], "ωB97M-V_charges_e": {"Hf": 1.69, "C₃H₆NO₂": -0.44, "OH, on average": -0.47, "H₂O": 0.18}, "most_positive_proton": {"on": "O", "ωB97M-V_charge_e": 0.439, "B3LYP-D4_bond_length_Å": 0.971}, "ωB97M-V_levels_eV": {"highest filled": -10.107, "lowest empty": 0.675}, "ωB97M-V_dipole_D": 14.72, "ωB97M-V_SMD_solvation_energy_kJ_per_mol": -192.8, "CCSD_T1_diagnostic": 0.0151, "B3LYP-D4_zero_point_energy_kJ_per_mol": 416.8, "symmetry_number": 0.5, "searched": {"relaxations by the learned potential": 220, "constitutions ranked by DFT": 32, "forms that DFT began to relax": 9}, "other_forms": [{"form": "[Hf(C₃H₇NO₂)(OH)₄(H₂O)]", "spin": "singlet", "shape": "octahedral", "donors": {"carboxyl O of C₃H₇NO₂": 1, "OH": 4, "H₂O": 1}, "the_ligands'_movable_protons_are_on": {"amine N": 1}, "free_energy_above_it_with_no_outer_waters_kJ_per_mol": {"ωB97M-V": 6.1, "PBE0-D3(BJ)": 4.6, "r²SCAN-D4": -3.2, "LC-ωPBE-D3(BJ)": 9.6}}, {"form": "[Hf(C₃H₇NO₂)(OH)₄]", "spin": "singlet", "shape": "trigonal bipyramidal", "donors": {"carboxyl O of C₃H₇NO₂": 1, "OH": 4}, "the_ligands'_movable_protons_are_on": {"amine N": 1}, "free_energy_above_it_with_no_outer_waters_kJ_per_mol": {"ωB97M-V": 23.6, "PBE0-D3(BJ)": 16.2, "r²SCAN-D4": 14.1, "LC-ωPBE-D3(BJ)": 23.2}}], "B3LYP-D4_harmonic_wavenumbers_cm⁻¹": "40 55 81 92 108 129 143 158 163 173 179 196 202 207 221 247 267 278 317 328 366 376 381 422 481 530 534 555 567 589 613 719 884 893 986 1006 1088 1113 1155 1277 1310 1338 1390 1403 1422 1470 1570 1582 1637 3038 3053 3110 3122 3461 3527 3751 3828 3841 3844 3858", "B3LYP-D4_atoms_Å": "Hf 0.000 0.000 0.000; N 1.161 2.086 0.002; C 0.372 3.335 -0.103; C -0.602 3.502 1.059; C -1.756 2.513 1.096; O -1.541 1.326 0.620; O -2.847 2.839 1.581; H 1.750 2.130 0.839; H 1.816 2.042 -0.784; H -0.174 3.312 -1.058; H 1.044 4.207 -0.128; H -1.022 4.517 1.046; H -0.061 3.401 2.017; O 1.857 -0.755 -0.116; O 0.491 0.239 2.285; O -0.474 0.154 -1.939; O -0.997 -1.702 0.460; H 2.730 -0.360 0.000; H 1.042 -0.447 2.696; H -0.250 0.393 2.894; H 0.078 -0.098 -2.691; H -1.077 -2.102 1.336", "forms_compared_with_outer_waters": {"about": "Each is from its own search, and as DFT left it. Their free energies are by ωB97M-V and the learned potential's vibrations, and are unsure by about 10 kJ/mol. ", "forms": [{"form": "[Hf(C₃H₆NO₂)(OH)₃(H₂O)]", "spin": "singlet", "shape": "octahedral", "donors": {"amine N of C₃H₆NO₂": 1, "carboxyl O of C₃H₆NO₂": 1, "OH": 3, "H₂O": 1}, "free_energy_kJ_per_mol": 0}, {"form": "[Hf(C₃H₇NO₂)(OH)₄(H₂O)]", "spin": "singlet", "shape": "octahedral", "donors": {"carboxyl O of C₃H₇NO₂": 1, "OH": 4, "H₂O": 1}, "the_ligands'_movable_protons_are_on": {"amine N": 1}, "free_energy_kJ_per_mol": 13}]}, "its_clusters_with_outer_waters": [{"hydrogen_bonds_given_to_the_outer_waters": 4, "hydrogen_bonds_taken_from_them": 5, "ωB97M-V_charge_on_them_e": -0.09, "B3LYP-D4_bonds_to_the_centre_Å": {"carboxyl O of C₃H₆NO₂": [2.113], "amine N of C₃H₆NO₂": [2.386], "OH": [2.032, 2.036, 2.043], "H₂O": [2.246]}, "ωB97M-V_chemical_potential_less_that_with_no_outer_waters_kJ_per_mol": -23.4}], "the_first_cluster's_B3LYP-D4_atoms_Å": "Hf 0.000 0.000 0.000; N 1.279 1.997 -0.257; C 0.532 3.267 -0.394; C -0.271 3.600 0.859; C -1.410 2.659 1.199; O -1.328 1.431 0.806; O -2.375 3.067 1.868; H 1.953 2.097 0.514; H 1.849 1.860 -1.096; H -0.135 3.185 -1.264; H 1.228 4.098 -0.589; H -0.683 4.616 0.779; H 0.394 3.606 1.742; O 1.760 -0.937 -0.414; O 0.852 0.087 2.077; O -0.566 0.248 -1.936; O -1.168 -1.606 0.480; H 2.589 -0.686 0.054; H 1.266 -0.754 2.407; H 0.311 0.434 2.833; H 0.107 0.341 -2.628; H -0.798 -2.500 0.437; O -0.452 0.784 4.334; H -1.403 0.962 4.141; H -0.428 -0.166 4.607; O 4.598 1.295 -1.579; H 3.921 0.841 -2.141; H 5.447 1.122 -2.011; O 1.670 2.564 4.299; H 0.914 1.939 4.377; H 2.140 2.497 5.143; O -0.520 -1.965 4.628; H -1.272 -1.932 3.986; H 0.265 -2.180 4.081; O -3.091 1.077 3.563; H -3.789 1.357 4.173; H -2.985 1.812 2.906; O 2.533 0.002 -2.860; H 2.780 -0.718 -3.460; H 2.225 -0.442 -2.028; O -2.583 2.055 -2.346; H -1.854 1.396 -2.222; H -2.887 1.917 -3.255; O 1.529 -3.478 0.533; H 2.256 -4.030 0.211; H 1.636 -2.602 0.077; O -2.586 -1.608 2.822; H -2.102 -1.575 1.958; H -2.820 -0.677 3.024; O 4.075 0.040 0.781; H 4.391 0.477 -0.051; H 4.793 -0.548 1.058; O 1.747 -2.290 2.963; H 2.643 -2.364 3.322; H 1.735 -2.837 2.134; O 3.331 2.452 2.043; H 3.602 1.545 1.793; H 2.758 2.368 2.836"}], "run_times": ["a search by a learned potential (OrbMol-v2, with a cheap continuum), with single points by B3LYP-D4 in C-PCM water in PySCF, 3 runs (3 to 18 atoms): 18 to 164 s each on 8 vCPUs (AMD EPYC).", "relaxation of the likeliest forms by B3LYP-D4 in C-PCM water, in PySCF, 3 runs (18 to 25 atoms): 170 to 982 s each on 8 vCPUs (AMD EPYC, Intel Xeon).", "a search by a learned potential (OrbMol-v2, with a cheap continuum), with single points and forces by B3LYP-D4 in C-PCM water in PySCF, 2 runs (13 to 21 atoms): 146 to 214 s each on 8 vCPUs (AMD EPYC).", "relaxation of the likeliest forms by B3LYP-D4 in C-PCM water, in PySCF, 3 runs (3 to 13 atoms): 17 to 253 s each on 4 vCPUs (AMD EPYC, Intel Xeon).", "vibrations by B3LYP-D4 in C-PCM water, in PySCF, 3 runs (3 to 13 atoms): 5 to 464 s each on 4 vCPUs (AMD EPYC).", "def2-TZVPD single points in PySCF, in four functionals in SMD water, and in ωB97M-V also in C-PCM and a vacuum, 11 runs (3 to 25 atoms): 11 to 1,207 s each on 4 vCPUs (AMD EPYC, Intel Xeon).", "vibrations by B3LYP-D4 in C-PCM water, in PySCF, 5 runs (15 to 25 atoms): 211 to 907 s each on 16 vCPUs (AMD EPYC, Intel Xeon).", "a search for forms with more bound waters by a learned potential (OrbMol-v2, with a cheap continuum), with single points by B3LYP-D4 in C-PCM water in PySCF, 2 runs (21 to 31 atoms): 96 to 163 s each on 8 vCPUs (AMD EPYC, Intel Xeon).", "a search of outer waters by a learned potential (OrbMol-v2, with a cheap continuum), 8 runs (49 to 61 atoms): 575 to 1,338 s each on 32 vCPUs (AMD EPYC, Intel Xeon).", "relaxation with outer waters by B3LYP-D4 in C-PCM water, in PySCF, 13 runs (49 to 61 atoms): 532 to 1,166 s each on 16 vCPUs (AMD EPYC, Intel Xeon).", "a search of outer waters by a learned potential (OrbMol-v2, with a cheap continuum), with a closed-shell stand-in for the centre, 5 runs (51 to 61 atoms): 645 to 1,265 s each on 32 vCPUs (AMD EPYC, Intel Xeon).", "vibrations with outer waters by B3LYP-D4 in C-PCM water, in PySCF, 12 runs (49 to 58 atoms): 1,506 to 3,832 s each on 32 vCPUs (AMD EPYC, Intel Xeon).", "def2-TZVPD single points in PySCF, in three functionals in SMD water, 6 runs (49 to 51 atoms): 658 to 1,152 s each on 16 vCPUs (AMD EPYC, Intel Xeon).", "a search by a learned potential (OrbMol-v2, with a cheap continuum), with single points and forces by B3LYP-D4 in C-PCM water in PySCF (31 atoms): 947 s on 16 vCPUs (Intel Xeon).", "def2-TZVPD single points in PySCF, in three functionals in SMD water, 2 runs (58 to 61 atoms): 752 to 840 s each on 32 vCPUs (AMD EPYC)."]}